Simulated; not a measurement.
{"formula": "NbV4Cr5", "space_group": "P4/mmm", "property": "electric field gradients and quadrupole couplings", "method": {"name": "r²SCAN", "program": "dft", "known_error": "In our tests on 74 crystals, none a known magnet or with a U, 83 quadrupole couplings lay typically 10% from the measured ones, but small ones can be far off, and in four salts with nearly degenerate d orbitals Fe's Mössbauer splittings were mostly 1.6 to 3 times too large."}, "notes": ["The gradients are for atoms at rest. Vzz is the tensor's principal value of largest size. A coupling is the size of eQVzz/h, for the isotope's tabulated quadrupole moment Q (Stone, IAEA, INDC(NDS)-0833, 2021). A site's number counts its element's sites in the structure's order.", "The gradients are those of the magnetic state, whose order, uneven filling of the orbitals or slight distortion can give a site a gradient or an asymmetry that the structure's symmetry forbids. Where it makes a site's atoms differ, the largest is given. An NQR line leaves out the hyperfine field of that order, which would split it.", "The remaining notes are on the crystal's structure and ground state.", "r²SCAN puts the magnetic metals Cr, Fe and Co too low in energy beside many of their compounds, so one that has been made can seem unstable, most of all where that element is among its competing phases.", "r²SCAN can give a metal moments that are too large, or that the real one lacks, and can choose the wrong order."], "caution": "Some of these results are doubtful; see the notes after them.", "values": {"sites": {"Nb": {"Vzz_1e21_V_per_m2": -2.39, "asymmetry": 0.0, "Vzz_axis": "along c", "isotope": "93Nb", "quadrupole_coupling_size_MHz": 18.5, "highest_NQR_line_MHz": 3.08}, "V1": {"Vzz_1e21_V_per_m2": null}, "V2": {"Vzz_1e21_V_per_m2": null}, "Cr1": {"Vzz_1e21_V_per_m2": -0.28, "asymmetry": 0.0, "isotope": "53Cr", "quadrupole_coupling_size_MHz": 1.02, "highest_NQR_line_MHz": 0.51}, "Cr2": {"Vzz_1e21_V_per_m2": 0.96, "asymmetry": 0.0, "isotope": "53Cr", "quadrupole_coupling_size_MHz": 3.47, "highest_NQR_line_MHz": 1.74}, "Cr3": {"Vzz_1e21_V_per_m2": -0.42, "asymmetry": 0.0, "isotope": "53Cr", "quadrupole_coupling_size_MHz": 1.51, "highest_NQR_line_MHz": 0.753}}}, "structure": {"cell": {"a": 2.983, "c": 14.936}, "sites": [["Nb", "1a", 0, 0, 0], ["V", "2g", 0, 0, 0.2058], ["V", "2g", 0, 0, 0.4028], ["Cr", "1d", 0.5, 0.5, 0.5], ["Cr", "2h", 0.5, 0.5, 0.1097], ["Cr", "2h", 0.5, 0.5, 0.3042]], "relaxed_in": "r²SCAN", "starting_structure": "a calculated one from the Alexandria database"}, "ground_state": {"method": "r²SCAN", "program": "dft", "energy_above_hull_meV_per_atom": 84, "magnetic_order": "antiferromagnetic", "kind_of_order_is_decided_in_this_method": false}, "notes_on_the_results": {"notes": ["In 10²¹ V/m², Vzz comes out as +0.11 (asymmetry 0.00) at V1 and +0.12 (asymmetry 0.00) at V2. That isn't given as a value, since it changes much with the k-points.", "At Nb, a coarser mesh of k-points changes the gradient by 8%.", "By Löwdin's projections, Nb's d orbitals hold 4.43 electrons, and dxy + dx²−y² − (dxz + dyz)/2 − dz² is +0.03, with z along the axis of Vzz. These counts move charge from anions to cations, so they compare only between sites with like neighbours, and to about 0.03 electron. A positive imbalance makes Vzz more positive, but uneven p orbitals, which aren't counted, often outweigh it.", "At Cr1, Cr2 and Cr3, a coarser mesh of k-points may change the gradient by up to a quarter, or by 0.04 × 10²¹ V/m² where it is small.", "The remaining notes are on the crystal's structure and ground state.", "The magnetic order is undecided, since the lowest states are too close to rank with confidence."]}, "run_times": {"this_property": ["r²SCAN single point with electric field gradients, 2 runs (20 atoms, spin-polarised): 58 s (324 k-points) and 3.2 min (900 k-points) on 16 vCPUs.", "r²SCAN single point (20 atoms, 338 k-points, spin-polarised): 2.1 min on 16 vCPUs (Intel Xeon).", "Together these used 1.7 vCPU-hours."]}}